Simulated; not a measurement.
{"formula": "V2MoMnB4", "space_group": "Pmm2", "property": "altermagnetism and spin splitting", "method": {"name": "r²SCAN", "program": "dft", "known_error": "Its classing of a given order agreed with a second analysis for all 137 antiferromagnets in our tests, so it is as sure as the calculated order and structure."}, "notes": ["The remaining notes are on the crystal's structure and ground state.", "r²SCAN can give a metal moments that are too large, or that the real one lacks, and can choose the wrong order."], "structure": {"cell": {"a": 2.989, "b": 3.071, "c": 8.058}, "sites": [["V", "1a", 0, 0, 0], ["V", "1b", 0, 0.5, 0.4888], ["Mo", "1c", 0.5, 0, 0.7009], ["Mn", "1d", 0.5, 0.5, 0.2069], ["B", "1a", 0, 0, 0.2817], ["B", "1b", 0, 0.5, 0.7965], ["B", "1c", 0.5, 0, 0.4056], ["B", "1d", 0.5, 0.5, 0.9232]], "relaxed_in": "r²SCAN", "starting_structure": "a calculated one, made by putting other elements into a structure from the Materials Project or the Crystallography Open Database and relaxing it with the learned potential PET-OMat"}, "values": {"is_altermagnet": false, "largest_spin_moment_within_a_sphere_μB": 2.5}, "ground_state": {"method": "r²SCAN", "program": "dft", "energy_above_hull_meV_per_atom": 22, "magnetic_order": "antiferromagnetic"}, "notes_on_the_results": {"notes": ["In the calculated order, spins are parallel out to 6.83 Å, and opposed in all of the Mn–Mn pairs at 8.06 Å and in none at 8.57 Å. The real crystal's pattern can be another.", "It isn't an altermagnet, since a translation takes one spin's atoms to the other's, which makes the two spins' bands the same at every k-point. None of the orders that were searched is one."]}}